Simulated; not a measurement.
{"case": "In in place of Si at the interface of TiSi(111) on Si(001)", "method": "The results below are calculated by density functional theory, and not measured. Each follows the name of its functional. The learned potential PET-MAD relaxed 294 starting structures. From its lowest and displacements of the best, r²SCAN in our DFT code (PAW, 500 eV, Gaussian smearing of 0.1 eV) relaxed 31 to 0.02 eV/Å on a shifted 3×2 k-mesh, and gave the listed sites' values on 6×4. The slab has a dipole correction. Its two ends are held, at the distance that PET-MAD's relaxation or else the clean cell gave, unless r²SCAN's stress across it was over 0.3 GPa and so reset that. HSE06, also in our DFT code, ran on the whole cell at r²SCAN's structures. Its value is its difference from r²SCAN on 3×2, added to r²SCAN's. Taking that on 2×1 instead moves the energies and shifts that are given by up to 0.03 eV. For 5 of HSE06's sites our DFT code warned that a state with a gap or unpaired electrons might lie lower, which wasn't pursued. Band edges are the bulk crystal's in the same functional, placed in the cell by the potential at its atoms. For the lower density, only each region's lowest site, and any undistorted rival of a distorted one, were relaxed again by r²SCAN in a wider cell, with spin where they had it and values on 2×3. The meshes leave a change of under about 0.03 eV between the densities unresolved. A site has spin only where a moment is given. Nothing has spin–orbit coupling.", "check_against_measurements": "This method failed its check against measurements: r²SCAN missed 14 segregation and partition energies at silicides and germanides by 0.46 eV (root mean square), against 0.28 eV for guessing zero, though nearly all of those rest on one study each and about half weren't at equilibrium. Its shifts at the lowest site missed 22 measured changes in the effective barrier, mostly at unknown densities of dopant, by 0.26 eV, against 0.29 eV for guessing no change, and had the right sign for only 11 of the 15 that were 0.1 eV or more. No measurement tested the segregation energy from the semiconductor's interior, which site is lowest, the barriers themselves, or any value in HSE06 or at the lower density.", "numerical_checks": "In 24 cases at contacts, r²SCAN single points in VASP came within 0.08 eV of our DFT code's for one segregation energy each and any shift, and a finer k-mesh moved those by up to 0.04 eV. A longer search found no lower site for that energy but for a form of Se in Si that only a dense sheet can take. A slab thinner by a fifth moved four dopants' energies at one contact by up to 0.07 eV from the semiconductor's interior and 0.13 eV from the metal's.", "limits": "This is one ordered interface at 0 K, with one dopant atom in each cell. It has no steps, dislocations, vacancies, clusters or second phases, which can dominate a real sample, and nothing tests whether so much of the dopant would dissolve.", "interface": "Calculated figures here are r²SCAN's, unless another method is named. TiSi (FeB type, space group Pnma, with a = 6.51, b = 3.63 and c = 4.99 Å before straining) is laid with its (111) face on Si(001), and its [1 0 −1] direction along the semiconductor's [1 0 0]. The semiconductor has r²SCAN's own lattice, and the contact is strained to fit it, by −0.3% along that direction and +1.3% across it, with a shear strain of 2.8%. This orientation was picked because it fits a small cell, and needn't be the one in which a real film grows. The Si ends in a plane of 6 Si, with 1 bond between those atoms. The next plane has 3 Si, and the one over it 4 Ti and 2 Si. The bonds from the semiconductor to the contact, up to 1.2 times the sum of the covalent radii, are 14 Si–Ti of 2.57 to 3.15 Å and 7 Si–Si of 2.34 to 2.54 Å. The slab has 29 Å of the semiconductor under 16 Å of the contact. The contact's far face is held on the strained crystal's sites, and is bare. Hydrogen closes every bond of the semiconductor's far face. The learned potential PET-MAD searched over where each crystal ends and how the two lie, with single atoms of Ti and Si added or removed, and r²SCAN relaxed 10 of its lowest structures. The lowest of those was taken. Short anneals with that potential then found no lower arrangement of the same atoms. The search may have missed a lower structure, and kept only abrupt ones, so any mixing or further reaction of the two crystals is left out. The structure wasn't compared with a measured one.", "definitions": "The segregation energy is that of the cell with In on the lowest site found at the interface, less that with it on the lowest found in one side's interior, both in place of Si. It is negative where the dopant prefers the interface, which reaches from about 3.9 Å under the boundary to 3.5 Å over it. The boundary is the height at which Si, below, meets TiSi. The energies in sites count from that lowest site at the interface. Every cell is neutral and has one dopant, so in an interior too the dopants form a sheet. Its carriers can pass to the other side, 1 to 2 nm away, so that reference isn't a bulk crystal's at a set Fermi level. The shift is the doped cell's barrier for electrons less the clean cell's, from the electrostatic potential at the deep atoms of each side, so that it includes any band bending in the first 1 to 2 nm. The barrier for holes changes by as much the other way. A barrier lies between the Fermi level and a band edge of bulk Si, and is negative where the Fermi level is in that band. In was also tried in place of Ti or as an interstitial, with DFT only where the potential put that near the lowest. Sites that replace different atoms are compared at the chemical potentials that the crystals Si and TiSi set.", "warnings": ["Some of these results are doubtful; see the notes after them."], "dopant_density_in_1e14_per_cm2": 1.12, "segregation_energy_eV": {"from the interior of Si": {"r2SCAN": -1.16, "HSE06": -1.3}, "from the interior of TiSi": {"r2SCAN": -1.92, "HSE06": -1.97}}, "electron_barrier_shift_eV": {"r2SCAN": 0.15, "HSE06": 0.18}, "lowest_site_at_the_interface": {"relaxed_in": "r2SCAN", "place": "the second atomic layer of Si", "sort": "in place of Si", "height_over_the_boundary_A": -1.6, "neighbours": "4 Si at 2.55 to 2.74 Å and 1 Ti at 3.12 Å", "replaces_atom": 113}, "partition_energy_eV": {"inside TiSi less inside Si": {"r2SCAN": 0.76, "HSE06": 0.67}}, "barriers_eV": {"r2SCAN": {"clean": {"for electrons": 0.38, "for holes": 0.4}, "doped": {"for electrons": 0.53, "for holes": 0.25}}, "HSE06": {"clean": {"for electrons": 0.52, "for holes": 0.63}, "doped": {"for electrons": 0.7, "for holes": 0.45}}}, "at_a_lower_density_in_r2SCAN": {"dopant_density_in_1e14_per_cm2": 0.56, "segregation_energy_eV": {"from the interior of Si": -1.28, "from the interior of TiSi": -1.95}, "electron_barrier_shift_eV": 0.08, "neighbours_at_the_interface": "4 Si at 2.55 to 2.74 Å and 1 Ti at 3.10 Å"}, "sites": [{"relaxed_in": "r2SCAN", "place": "the interior of Si", "sort": "in place of Si", "height_over_the_boundary_A": -14.1, "neighbours": "4 Si at 2.52 to 2.57 Å", "replaces_atom": 72, "counts_as_the_interface": false, "energy_eV": {"r2SCAN": 1.16, "HSE06": 1.3}, "raises_the_upper_ends_levels_against_the_lowers_by_eV": {"r2SCAN": -0.38}}, {"relaxed_in": "r2SCAN", "place": "the seventh atomic layer of Si", "sort": "in place of Si", "height_over_the_boundary_A": -8.6, "neighbours": "4 Si at 2.53 to 2.55 Å", "replaces_atom": 76, "counts_as_the_interface": false, "energy_eV": {"r2SCAN": 1.02}, "raises_the_upper_ends_levels_against_the_lowers_by_eV": {"r2SCAN": -0.27}}, {"relaxed_in": "r2SCAN", "place": "the third atomic layer of Si", "sort": "in place of Si", "height_over_the_boundary_A": -3.1, "neighbours": "4 Si at 2.52 to 2.56 Å", "replaces_atom": 112, "counts_as_the_interface": true, "energy_eV": {"r2SCAN": 0.62, "HSE06": 0.64}, "electron_barrier_shift_eV": {"r2SCAN": 0.22, "HSE06": 0.31}}, {"relaxed_in": "r2SCAN", "place": "the second atomic layer of Si", "sort": "in place of Si", "height_over_the_boundary_A": -1.7, "neighbours": "4 Si at 2.55 to 2.59 Å", "replaces_atom": 125, "counts_as_the_interface": true, "energy_eV": {"r2SCAN": 0.14}, "electron_barrier_shift_eV": {"r2SCAN": 0.14}}, {"relaxed_in": "r2SCAN", "place": "the second atomic layer of Si", "sort": "in place of Si", "height_over_the_boundary_A": -1.6, "neighbours": "4 Si at 2.55 to 2.74 Å and 1 Ti at 3.12 Å", "replaces_atom": 113, "counts_as_the_interface": true, "energy_eV": {"r2SCAN": 0.0, "HSE06": 0.0}, "electron_barrier_shift_eV": {"r2SCAN": 0.15, "HSE06": 0.18}}, {"relaxed_in": "r2SCAN", "place": "the first atomic layer of Si", "sort": "in place of Si", "height_over_the_boundary_A": -0.6, "neighbours": "3 Si at 2.54 to 2.75 Å and 2 Ti at 2.81 to 3.07 Å", "replaces_atom": 132, "counts_as_the_interface": true, "energy_eV": {"r2SCAN": 0.06}, "electron_barrier_shift_eV": {"r2SCAN": 0.04}}, {"relaxed_in": "r2SCAN", "place": "the first atomic layer of Si", "sort": "in place of Si", "height_over_the_boundary_A": -0.3, "neighbours": "3 Si at 2.52 to 2.80 Å and 3 Ti at 2.77 to 3.30 Å", "replaces_atom": 120, "counts_as_the_interface": true, "energy_eV": {"r2SCAN": 0.0, "HSE06": -0.01}, "electron_barrier_shift_eV": {"r2SCAN": 0.1, "HSE06": 0.12}}, {"relaxed_in": "r2SCAN", "place": "the interior of TiSi", "sort": "in place of Si", "height_over_the_boundary_A": 8.3, "neighbours": "2 Si at 2.54 to 2.55 Å and 7 Ti at 2.64 to 2.96 Å", "replaces_atom": 215, "counts_as_the_interface": false, "energy_eV": {"r2SCAN": 1.94}}, {"relaxed_in": "r2SCAN", "place": "the interior of TiSi", "sort": "in place of Si", "height_over_the_boundary_A": 10.1, "neighbours": "2 Si at 2.53 to 2.56 Å and 7 Ti at 2.61 to 2.90 Å", "replaces_atom": 192, "counts_as_the_interface": false, "energy_eV": {"r2SCAN": 1.92, "HSE06": 1.97}}], "change_in_an_electrons_potential_energy": {"about": "In r²SCAN, with the dopant on that lowest site: the median over the other atoms in slices of 4 Å, against the deep atoms of Si.", "height_over_the_boundary_A": [-29, -26, -22, -18, -14, -10, -6, -2, 2, 6, 10, 14, 16], "eV": [0.0, 0.0, 0.0, 0.0, 0.0, 0.0, 0.01, -0.04, -0.15, -0.15, -0.15, -0.15, -0.15]}, "structures": {"about": "Cartesian positions in Å, both relaxed in r²SCAN. The doped one has the lowest site at the interface, and began from PET-MAD's relaxed structure. Atoms count from 1.", "cell": [[-7.6993, 0.0, 0.0], [-3.8496, -11.5489, 0.0], [0.0, 0.0, 59.9851]], "boundary_z": 36.85, "held_atoms": [1, 2, 9, 10, 17, 18, 25, 26, 33, 34, 41, 42, 49, 50, 51, 52, 53, 54, 55, 56, 57, 58, 59, 60, 201, 202, 203, 204, 205, 206, 208, 209, 235, 236, 237, 238, 239, 240, 242, 243], "clean": ["Si -3.858 -9.931 7.873", "Si -5.783 -1.884 9.159", "Si -9.633 -11.512 10.518", "Si -3.859 -3.852 11.878", "Si -3.859 -1.927 13.238", "Si -1.934 -5.774 14.599", "Si -1.934 -3.849 15.960", "Si -7.708 -7.699 17.322", "Si -3.858 -6.081 7.873", "Si -9.633 -9.583 9.159", "Si -9.633 -7.663 10.518", "Si -3.859 -0.001 11.878", "Si -7.708 -9.625 13.238", "Si -1.934 -1.924 14.599", "Si -5.784 -11.548 15.958", "Si -7.708 -3.849 17.321", "Si -7.708 -9.932 7.874", "Si -1.934 -1.884 9.160", "Si -5.783 -11.512 10.518", "Si -7.708 -3.851 11.878", "Si -7.708 -1.927 13.238", "Si -5.784 -5.774 14.599", "Si -5.784 -3.849 15.959", "Si -3.859 -7.699 17.322", "Si -7.708 -6.081 7.873", "Si -5.783 -9.584 9.159", "Si -5.783 -7.663 10.518", "Si -0.009 -0.001 11.878", "Si -3.859 -9.625 13.238", "Si -5.783 -1.924 14.598", "Si -9.633 -11.548 15.958", "Si -3.859 -3.849 17.321", "Si -7.708 -2.232 7.874", "Si -5.783 -5.734 9.159", "Si -5.783 -3.814 10.518", "Si -3.859 -7.701 11.877", "Si -3.859 -5.776 13.238", "Si -9.633 -9.622 14.599", "Si -9.633 -7.698 15.961", "Si -7.709 -11.548 17.319", "Si -3.858 -2.232 7.874", "Si -1.933 -5.734 9.159", "Si -1.934 -3.813 10.518", "Si -7.708 -7.701 11.877", "Si -7.708 -5.776 13.238", "Si -5.784 -9.622 14.599", "Si -5.784 -7.698 15.960", "Si -3.859 -11.548 17.318", "H -3.858 -11.405 7.670", "H -3.859 -9.365 6.500", "H -3.858 -5.515 6.500", "H -3.858 -7.554 7.671", "H -7.708 -9.365 6.501", "H -7.708 -11.405 7.671", "H -7.708 -7.554 7.670", "H -7.708 -5.514 6.500", "H -7.708 -3.705 7.672", "H -7.708 -1.666 6.501", "H -3.858 -1.666 6.501", "H -3.858 -3.705 7.672", "Si -7.708 -5.774 18.683", "Si -5.784 -9.627 20.043", "Si -5.783 -7.702 21.402", "Si -0.009 -0.003 22.768", "Si -3.858 -9.627 24.128", "Si -5.785 -1.927 25.503", "Si -5.781 -0.001 26.867", "Si -3.852 -3.879 28.206", "Si -7.708 -1.923 18.679", "Si -5.783 -5.774 20.045", "Si -5.784 -3.845 21.402", "Si -3.859 -7.702 22.764", "Si -3.860 -5.769 24.112", "Si -9.632 -9.630 25.491", "Si -9.638 -7.693 26.830", "Si -7.702 -11.546 28.231", "Si -3.859 -5.773 18.683", "Si -9.634 -9.626 20.043", "Si -9.633 -7.701 21.402", "Si -3.860 -0.003 22.767", "Si -7.709 -9.627 24.127", "Si -1.935 -1.923 25.498", "Si -5.781 -11.544 26.862", "Si -7.721 -3.861 28.213", "Si -3.859 -1.923 18.679", "Si -1.934 -5.773 20.044", "Si -1.934 -3.844 21.401", "Si -7.708 -7.703 22.762", "Si -7.708 -5.773 24.112", "Si -5.784 -9.626 25.488", "Si -5.784 -7.685 26.825", "Si -3.857 -11.543 28.232", "Si -7.709 -9.625 18.682", "Si -1.934 -1.922 20.039", "Si -1.934 -0.002 21.406", "Si -7.709 -3.843 22.763", "Si -7.708 -1.925 24.136", "Si -5.784 -5.766 25.470", "Si -5.787 -3.861 26.856", "Si -3.865 -7.692 28.187", "Si -3.859 -9.625 18.681", "Si -5.784 -1.923 20.040", "Si -5.785 -0.001 21.405", "Si -3.859 -3.842 22.761", "Si -3.861 -1.923 24.135", "Si -1.934 -5.775 25.467", "Si -1.935 -3.863 26.839", "Si -7.708 -7.675 28.177", "Si -3.834 -1.960 29.558", "Si -1.946 -5.809 30.969", "Si -1.917 -3.900 32.336", "Si -7.688 -7.703 33.789", "Si -7.536 -5.810 35.227", "Si -4.627 -9.305 37.504", "Si -7.704 -9.576 29.544", "Si -1.930 -1.958 30.955", "Si -5.820 -11.521 32.233", "Si -7.665 -3.937 33.686", "Si -7.725 -1.875 34.763", "Si -5.546 -5.709 36.749", "Si -7.713 -1.939 29.573", "Si -5.799 -5.791 30.933", "Si -5.770 -3.879 32.291", "Si -3.909 -7.658 33.743", "Si -3.757 -5.735 35.166", "Si -9.731 -9.607 36.410", "Si -3.865 -9.591 29.568", "Si -5.763 -1.968 30.894", "Si -9.607 -11.525 32.125", "Si -3.862 -3.886 33.678", "Si -3.902 -1.893 34.922", "Si -1.785 -5.181 36.422", "Si -3.862 -5.800 29.585", "Si -9.621 -9.547 30.902", "Si -9.637 -7.700 32.403", "Si -7.779 -11.535 33.571", "Si -7.758 -9.695 35.081", "Si -1.911 -1.661 36.153", "Si -7.728 -5.784 29.582", "Si -5.798 -9.578 30.922", "Si -5.808 -7.680 32.344", "Si -11.512 -11.526 33.430", "Si -3.900 -9.708 34.920", "Si -5.879 -1.820 36.225", "Si -10.914 -11.506 37.156", "Ti -4.500 -7.218 38.788", "Ti -10.299 -9.972 39.094", "Ti -1.637 -0.213 38.438", "Ti -7.243 -9.142 38.001", "Si -5.168 -9.632 39.776", "Si -9.566 -7.716 37.968", "Si -8.085 -11.374 38.860", "Ti -6.217 -5.627 41.394", "Ti -4.461 -8.285 41.789", "Ti -7.342 -10.124 41.067", "Ti -9.154 -7.418 40.612", "Si -3.677 -6.067 40.881", "Si -6.653 -7.752 40.055", "Si -9.891 -9.631 41.631", "Ti -6.252 -1.584 38.875", "Ti -4.589 -4.208 39.148", "Ti -7.573 -6.041 38.372", "Ti -1.547 -3.304 38.162", "Si -7.106 -3.908 39.760", "Si -3.768 -2.017 38.203", "Si -6.699 -3.687 37.422", "Si -2.442 -5.573 38.844", "Ti -4.274 -11.388 41.417", "Ti -6.360 -2.520 41.804", "Ti -1.608 -4.359 41.050", "Ti -3.332 -1.653 40.736", "Si -5.553 -0.270 40.892", "Si -0.796 -1.966 40.119", "Si -4.127 -3.877 41.646", "Si -5.817 -10.706 36.060", "Si -7.009 -7.982 42.409", "Ti -8.041 -3.951 44.092", "Ti -6.277 -6.632 44.466", "Ti -9.178 -8.443 43.778", "Ti -3.259 -5.760 43.397", "Si -8.807 -6.306 45.092", "Si -5.502 -4.405 43.543", "Si -8.435 -6.089 42.733", "Si -4.030 -7.981 44.320", "Ti -2.165 -2.271 46.767", "Ti -8.088 -4.965 47.145", "Ti -3.293 -6.780 46.456", "Ti -5.072 -4.099 46.066", "Si -2.927 -4.641 47.770", "Si -7.316 -2.735 46.230", "Si -2.535 -4.412 45.436", "Si -5.842 -6.319 47.005", "Ti -3.985 -0.604 49.421", "Ti -2.210 -3.310 49.804", "Ti -5.107 -5.107 49.157", "Ti -6.876 -2.434 48.763", "Si -4.719 -2.963 50.497", "Si -1.430 -1.076 48.913", "Si -4.356 -2.752 48.125", "Si -7.660 -4.658 49.681", "Ti -9.635 -10.484 52.133", "Ti -4.007 -1.614 52.528", "Ti -6.910 -3.435 51.829", "Ti -0.989 -0.756 51.433", "Si -6.541 -1.296 53.156", "Si -7.087 -10.945 51.591", "Si -6.147 -1.068 50.814", "Si -1.759 -2.974 52.371", "Si -4.125 -10.956 53.485", "Si -1.207 -2.220 42.437", "Ti -6.129 -9.712 44.083", "Ti -0.489 -0.851 44.480", "Ti -3.399 -2.672 43.774", "Ti -9.024 -11.529 43.401", "Si -3.029 -0.530 45.101", "Si -3.569 -10.170 43.543", "Si -2.627 -0.305 42.766", "Si -5.946 -2.209 44.328", "Ti -7.948 -8.043 46.763", "Ti -6.158 -10.738 47.150", "Ti -5.216 -1.004 46.460", "Ti -10.848 -9.870 46.065", "Si -8.703 -10.412 47.772", "Si -5.394 -8.511 46.228", "Si -8.310 -10.184 45.439", "Si -7.762 -0.543 47.011", "Ti -9.760 -6.379 49.422", "Ti -7.983 -9.082 49.804", "Ti -10.882 -10.882 49.160", "Ti -4.953 -8.207 48.763", "Si -10.494 -8.737 50.497", "Si -7.205 -6.851 48.911", "Si -10.134 -8.525 48.124", "Si -5.734 -10.431 49.683", "Ti -3.860 -4.710 52.133", "Ti -9.781 -7.388 52.528", "Ti -4.986 -9.209 51.829", "Ti -6.764 -6.531 51.433", "Si -4.616 -7.071 53.156", "Si -9.012 -5.170 51.591", "Si -4.222 -6.841 50.812", "Si -7.533 -8.748 52.371", "Si -6.050 -5.181 53.485"], "doped": ["Si -3.858 -9.931 7.755", "Si -5.783 -1.884 9.041", "Si -9.635 -11.513 10.401", "Si -3.861 -3.854 11.762", "Si -3.862 -1.930 13.122", "Si -1.938 -5.779 14.485", "Si -1.939 -3.854 15.846", "Si -7.714 -7.707 17.209", "Si -3.858 -6.081 7.755", "Si -9.633 -9.583 9.041", "Si -9.635 -7.663 10.401", "Si -3.861 -0.004 11.762", "Si -7.712 -9.629 13.122", "Si -1.938 -1.929 14.484", "Si -5.789 -11.553 15.845", "Si -7.714 -3.856 17.208", "Si -7.708 -9.932 7.756", "Si -1.934 -1.884 9.042", "Si -5.785 -11.513 10.401", "Si -7.710 -3.854 11.762", "Si -7.712 -1.930 13.123", "Si -5.787 -5.779 14.485", "Si -5.789 -3.854 15.846", "Si -3.865 -7.707 17.209", "Si -7.708 -6.081 7.755", "Si -5.783 -9.583 9.041", "Si -5.785 -7.663 10.401", "Si -0.011 -0.004 11.762", "Si -3.862 -9.629 13.122", "Si -5.787 -1.929 14.484", "Si -9.638 -11.553 15.845", "Si -3.864 -3.856 17.208", "Si -7.708 -2.232 7.756", "Si -5.783 -5.734 9.041", "Si -5.785 -3.814 10.401", "Si -3.860 -7.703 11.761", "Si -3.862 -5.780 13.123", "Si -9.637 -9.628 14.484", "Si -9.638 -7.704 15.847", "Si -7.714 -11.555 17.207", "Si -3.858 -2.232 7.756", "Si -1.933 -5.733 9.041", "Si -1.935 -3.814 10.402", "Si -7.710 -7.703 11.761", "Si -7.712 -5.780 13.123", "Si -5.787 -9.628 14.484", "Si -5.789 -7.704 15.847", "Si -3.864 -11.555 17.206", "H -3.858 -11.404 7.552", "H -3.859 -9.365 6.382", "H -3.858 -5.515 6.382", "H -3.858 -7.554 7.553", "H -7.708 -9.365 6.383", "H -7.708 -11.405 7.553", "H -7.708 -7.554 7.552", "H -7.708 -5.514 6.382", "H -7.708 -3.705 7.554", "H -7.708 -1.666 6.383", "H -3.858 -1.666 6.383", "H -3.858 -3.705 7.554", "Si -7.715 -5.782 18.569", "Si -5.791 -9.637 19.933", "Si -5.793 -7.711 21.291", "Si -0.019 -0.015 22.661", "Si -3.869 -9.636 24.016", "Si -5.792 -1.948 25.392", "Si -5.792 -0.017 26.745", "Si -3.865 -3.895 28.112", "Si -7.716 -1.931 18.568", "Si -5.792 -5.783 19.932", "Si -5.794 -3.857 21.291", "Si -3.869 -7.711 22.653", "Si -3.871 -5.783 24.007", "Si -9.646 -9.640 25.381", "Si -9.651 -7.707 26.731", "Si -7.717 -11.550 28.109", "Si -3.866 -5.782 18.570", "Si -9.641 -9.635 19.933", "Si -9.642 -7.710 21.292", "Si -3.870 -0.015 22.660", "Si -7.720 -9.638 24.019", "Si -1.949 -1.942 25.389", "Si -5.794 -11.559 26.743", "Si -7.734 -3.881 28.115", "Si -3.866 -1.931 18.568", "Si -1.941 -5.783 19.931", "Si -1.942 -3.857 21.290", "Si -7.717 -7.714 22.653", "Si -7.719 -5.786 24.008", "Si -5.794 -9.636 25.378", "Si -5.797 -7.701 26.726", "Si -3.869 -11.576 28.105", "Si -7.716 -9.633 18.571", "Si -1.941 -1.932 19.930", "Si -1.943 -0.013 21.298", "Si -7.718 -3.857 22.654", "Si -7.719 -1.940 24.028", "Si -5.795 -5.781 25.368", "Si -5.799 -3.877 26.757", "Si -3.879 -7.709 28.091", "Si -3.866 -9.633 18.570", "Si -5.792 -1.933 19.930", "Si -5.794 -0.012 21.296", "Si -3.868 -3.858 22.650", "Si -3.871 -1.942 24.022", "Si -1.946 -5.789 25.365", "Si -1.949 -3.879 26.740", "Si -7.723 -7.691 28.082", "Si -3.854 -1.952 29.438", "Si -1.959 -5.828 30.884", "Si -1.957 -3.891 32.220", "Si -7.687 -7.877 33.611", "In -7.467 -5.883 35.180", "Si -4.635 -9.300 37.480", "Si -7.720 -9.596 29.446", "Si -1.961 -1.961 30.841", "Si -5.837 -11.537 32.146", "Si -7.709 -3.855 33.536", "Si -7.764 -1.850 34.687", "Si -5.358 -5.695 36.924", "Si -7.731 -1.956 29.471", "Si -5.817 -5.808 30.852", "Si -5.793 -3.871 32.189", "Si -3.917 -7.662 33.672", "Si -3.800 -5.732 35.111", "Si -9.727 -9.599 36.352", "Si -3.874 -9.635 29.439", "Si -5.773 -1.974 30.783", "Si -9.634 -11.548 32.046", "Si -3.890 -3.902 33.595", "Si -3.926 -1.934 34.871", "Si -1.906 -5.170 36.490", "Si -3.878 -5.818 29.498", "Si -9.651 -9.583 30.794", "Si -9.659 -7.744 32.296", "Si -7.799 -11.606 33.489", "Si -7.768 -9.785 34.992", "Si -1.937 -1.682 36.116", "Si -7.742 -5.802 29.490", "Si -5.792 -9.615 30.800", "Si -5.796 -7.734 32.224", "Si -11.537 -11.505 33.368", "Si -3.915 -9.691 34.870", "Si -5.923 -1.834 36.150", "Si -10.896 -11.501 37.144", "Ti -4.438 -7.247 38.830", "Ti -10.290 -9.970 39.079", "Ti -1.620 -0.214 38.410", "Ti -7.234 -9.141 37.990", "Si -5.160 -9.638 39.763", "Si -9.532 -7.725 37.964", "Si -8.072 -11.368 38.846", "Ti -6.200 -5.622 41.391", "Ti -4.447 -8.287 41.780", "Ti -7.331 -10.118 41.060", "Ti -9.142 -7.420 40.623", "Si -3.658 -6.062 40.897", "Si -6.642 -7.734 40.032", "Si -9.880 -9.632 41.623", "Ti -6.227 -1.579 38.860", "Ti -4.569 -4.205 39.149", "Ti -7.574 -6.011 38.299", "Ti -1.531 -3.295 38.162", "Si -7.093 -3.901 39.746", "Si -3.753 -2.009 38.198", "Si -6.595 -3.703 37.425", "Si -2.403 -5.575 38.875", "Ti -4.258 -11.385 41.410", "Ti -6.345 -2.515 41.795", "Ti -1.587 -4.344 41.048", "Ti -3.311 -1.641 40.730", "Si -5.536 -0.266 40.881", "Si -0.772 -1.956 40.106", "Si -4.108 -3.870 41.648", "Si -5.822 -10.711 36.026", "Si -6.996 -7.976 42.396", "Ti -8.033 -3.945 44.091", "Ti -6.267 -6.629 44.459", "Ti -9.166 -8.438 43.770", "Ti -3.248 -5.755 43.404", "Si -8.796 -6.302 45.088", "Si -5.492 -4.399 43.540", "Si -8.420 -6.083 42.729", "Si -4.020 -7.979 44.315", "Ti -2.160 -2.268 46.766", "Ti -8.079 -4.962 47.143", "Ti -3.284 -6.777 46.454", "Ti -5.064 -4.095 46.065", "Si -2.921 -4.638 47.769", "Si -7.308 -2.732 46.228", "Si -2.525 -4.408 45.437", "Si -5.834 -6.317 47.002", "Ti -3.982 -0.603 49.420", "Ti -2.207 -3.307 49.804", "Ti -5.103 -5.106 49.155", "Ti -6.872 -2.432 48.762", "Si -4.718 -2.962 50.496", "Si -1.426 -1.074 48.911", "Si -4.351 -2.751 48.125", "Si -7.657 -4.657 49.681", "Ti -9.635 -10.484 52.133", "Ti -4.007 -1.614 52.528", "Ti -6.910 -3.435 51.829", "Ti -0.989 -0.756 51.433", "Si -6.541 -1.296 53.156", "Si -7.087 -10.945 51.591", "Si -6.145 -1.067 50.813", "Si -1.759 -2.974 52.371", "Si -4.125 -10.956 53.485", "Si -1.192 -2.208 42.432", "Ti -6.120 -9.708 44.080", "Ti -0.477 -0.847 44.477", "Ti -3.382 -2.667 43.774", "Ti -9.011 -11.526 43.394", "Si -3.019 -0.524 45.098", "Si -3.558 -10.167 43.538", "Si -2.614 -0.297 42.761", "Si -5.935 -2.206 44.324", "Ti -7.940 -8.041 46.761", "Ti -6.151 -10.734 47.148", "Ti -5.207 -1.002 46.457", "Ti -10.840 -9.867 46.062", "Si -8.697 -10.409 47.769", "Si -5.386 -8.507 46.225", "Si -8.302 -10.180 45.435", "Si -7.755 -0.540 47.009", "Ti -9.756 -6.379 49.421", "Ti -7.979 -9.081 49.803", "Ti -10.877 -10.881 49.158", "Ti -4.949 -8.206 48.761", "Si -10.493 -8.736 50.496", "Si -7.200 -6.849 48.909", "Si -10.129 -8.524 48.123", "Si -5.731 -10.430 49.683", "Ti -3.860 -4.710 52.133", "Ti -9.781 -7.388 52.528", "Ti -4.986 -9.209 51.829", "Ti -6.764 -6.531 51.433", "Si -4.616 -7.071 53.156", "Si -9.012 -5.170 51.591", "Si -4.221 -6.841 50.812", "Si -7.533 -8.748 52.371", "Si -6.050 -5.181 53.485"]}, "notes_on_the_results": {"warnings": ["In r²SCAN a site in the first atomic layer of Si is only 0.06 eV over the interface's lowest and gives a shift of +0.04 eV, so the shift hangs on which is taken.", "In r²SCAN a site about halfway to the interior of Si differs from the like site there by −0.15 eV, so that reference depends on its depth or its neighbours."]}, "run_times": ["r²SCAN relaxation in our DFT code, 32 runs (243 to 244 atoms): 362 to 833 s each on 16 vCPUs (AMD EPYC).", "search of the dopant's sites with the learned potential PET-MAD (243 atoms): 913 s on 16 vCPUs (Intel Xeon).", "r²SCAN single point in our DFT code, 15 runs (2 to 243 atoms): 3 to 426 s each on 16 vCPUs (AMD EPYC).", "r²SCAN single point in our DFT code, 16 runs (243 to 486 atoms): 267 to 639 s each on 32 vCPUs (AMD EPYC, Intel Xeon).", "run in our DFT code that needed a larger machine, 2 runs (243 atoms): 474 to 627 s each on 16 vCPUs (AMD EPYC).", "r²SCAN relaxation in our DFT code, 6 runs (243 to 486 atoms): 587 to 770 s each on 32 vCPUs (AMD EPYC, Intel Xeon).", "r²SCAN single point in our DFT code, 2 runs (243 atoms): 642 to 799 s each on 60 vCPUs (Intel Xeon).", "HSE06 single point in our DFT code, 6 runs (243 atoms): 233 to 561 s each on 60 vCPUs (AMD EPYC, Intel Xeon).", "HSE06 single point in our DFT code, 6 runs (243 atoms): 135 to 185 s each on 32 vCPUs (AMD EPYC).", "r²SCAN band edges of a bulk crystal in our DFT code, 2 runs (2 atoms): 5 s each on 16 vCPUs (AMD EPYC).", "HSE06 band edges of a bulk crystal in our DFT code (2 atoms): 7 s on 16 vCPUs (AMD EPYC)."]}